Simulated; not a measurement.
{"formula": "AlCrCl6", "space_group": "C2", "property": "one free layer's structure and bands, and the energy to peel it off the crystal", "method": {"name": "r²SCAN+U+rVV10 (U = 1 eV on Cr), with HSE06 for the gap that is marked so", "program": "dft", "known_error": "Layers with moments or a Hubbard U are all but untested against measurement, and in our tests of r²SCAN+rVV10 on others its exfoliation energies lay within the wide scatter of measurements for three crystals and 35% under the one measurement for a fourth, the gaps of 11 monolayers were on average a fifth narrower than tunnelling spectra give on a substrate (which itself narrows them), and the ionisation energies of three dichalcogenides were within 0.15 eV of the usual values on a substrate, so that with the narrow gaps their affinities came out 0.4 to 0.6 eV too large, while wide-gap BN's ionisation energy was 1.5 eV too small. Those tests were all without HSE06."}, "notes": ["The layer's gap and levels depend on the Hubbard U, and on the program: in our tests on three such layers, two programs' gaps differed by 0.03 to 0.5 eV.", "The layer's values leave out spin–orbit coupling.", "The free layer keeps the order of spins that it has within the crystal, and no other was tried.", "The shortest contact between the crystal's layers is Cl–Cl.", "The layer was relaxed with about 14 Å of vacuum between its images, keeping its symmetry, and wasn't tested for distortions or unstable vibrations. Its cell is converged to about 0.3% by its stress, with any steps made between relaxations in fixed cells.", "The space group and the ground state are the bulk crystal's, as are the sizes of the errors in the later notes, though their warnings about the method hold for the layer too.", "The remaining notes are on the crystal's structure and ground state.", "In our tests on five chlorides and bromides, the gap in r²SCAN with a U was up to 1.5 eV too narrow.", "r²SCAN+U+rVV10 can choose the wrong magnetic order, or give one to a crystal that really has none."], "caution": "Some of these results are doubtful; see the notes after them.", "structure": {"free_layer": {"layer_group_in_its_standard_setting": "p312", "cell": {"a": 5.951, "b": 5.951, "gamma": 120.0}, "columns": ["element", "x", "y", "height_Å", "moment_within_its_sphere_μB"], "atoms": [["Al", 0.3333, 0.6667, 0.0, 0.01], ["Cr", 0.0, 0.0, 0.0, 2.73], ["Cl", 0.0248, 0.6876, -1.331, -0.01], ["Cl", 0.3124, 0.3372, -1.331, -0.01], ["Cl", 0.6628, 0.9752, -1.331, -0.01], ["Cl", 0.0248, 0.3372, 1.331, -0.01], ["Cl", 0.3124, 0.9752, 1.331, -0.01], ["Cl", 0.6628, 0.6876, 1.331, -0.01]], "relaxed_in": "r²SCAN+U+rVV10 (U = 1 eV on Cr)"}, "bulk_crystal": {"cell": {"a": 5.953, "b": 10.305, "c": 6.102, "beta": 108.46}, "sites": [["Al", "2a", 0, 0, 0], ["Cr", "2a", 0, 0.3331, 0], ["Cl", "4c", 0.2183, 0.1646, 0.2312], ["Cl", "4c", 0.2456, 0.99, 0.7713], ["Cl", "4c", 0.251, 0.345, 0.771]], "relaxed_in": "r²SCAN+U+rVV10 (U = 1 eV on Cr)", "starting_structure": "a calculated one from the Open Quantum Materials Database"}}, "values": {"exfoliation_energy_meV_per_Å2": 12.5, "exfoliation_energy_meV_per_atom": 48, "layer_band_gap_eV": 2.98, "layer_gap_is_direct": null, "layer_least_direct_gap_within_one_spin_eV": 2.99, "layer_least_direct_gap_at": "K", "layer_band_gap_hse06_eV": 4.19, "layer_ionisation_energy_eV": 7.86, "layer_electron_affinity_eV": 4.88, "layer_magnetic_order": "ferromagnetic", "layer_net_moment_μB_per_formula_unit": 3.0, "layer_thickness_between_outermost_nuclei_Å": 2.66, "layer_strain_when_freed_percent": 0.0, "layer_spacing_in_the_crystal_Å": 5.79, "shortest_contact_between_layers_Å": 3.64}, "ground_state": {"method": "r²SCAN+U+rVV10", "program": "dft", "energy_above_hull_meV_per_atom": 0, "magnetic_order": "ferromagnetic", "kind_of_order_is_decided_in_this_method": false}, "notes_on_the_results": {"notes": ["The layer's gap comes out indirect, with its valence top at K and its conduction bottom at a point 0.7 of the way from Γ to K, but by under 0.1 eV, too little for the method to settle.", "In HSE06, by the DFT code, at the same positions and without spin–orbit coupling, the layer's gap is 4.19 eV. The crystal's gap in HSE06 is 3.98 eV.", "The remaining notes are on the crystal's structure and ground state.", "The magnetic order is undecided, since the lowest states are too close to rank with confidence.", "The gap depends on the order: in r²SCAN+U+rVV10 and on the same k-points, another state, with opposed spins and no net moment, has a gap that is 0.16 eV wider."]}, "run_times": {"this_property": ["r²SCAN+U+rVV10 single point, 6 runs (8 atoms, spin-polarised): from 9 s to 28 s (both of those: 80 k-points) on 4 vCPUs, summing to 78 s.", "r²SCAN+U+rVV10 single point, 3 runs (8 atoms, 80 k-points, spin-polarised): 5 to 6 s each on 16 vCPUs (AMD EPYC), summing to 17 s.", "r²SCAN+U+rVV10 relaxation in a fixed cell, 2 runs (8 atoms, 16 k-points, spin-polarised, cell with vacuum): 12 s (3 steps) and 12 s (4 steps) on 4 vCPUs (AMD EPYC).", "r²SCAN+U+rVV10 single point with band energies, 2 runs (8 atoms, 16 k-points, spin-polarised, cell with vacuum): 11 s (bands at 18 k-points) and 11 s (bands at 27 k-points) on 16 vCPUs (AMD EPYC).", "HSE06 single point with band energies, 2 runs (8 atoms, spin-polarised): 17 s (36 k-points, bands at 7 k-points) and 84 s (12 k-points, bands at 3 k-points, cell with vacuum) on 16 vCPUs.", "Together these used 44 vCPU-minutes."]}}